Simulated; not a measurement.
{"formula": "BeZnSn2As4", "space_group": "I-4", "property": "point defect", "of": {"defect": "Zn on Sn's site", "site": ["Sn", "2b", 0, 0, 0.5]}, "method": {"name": "HSE06 supercell at one k-point, with the atoms held where r²SCAN left them after a search in PBEsol, and corrected for its size", "program": "VASP 6.6.1, with our DFT code for the band gap and the permittivities, our DFT code for the step to the valence-band top, and pydefect 0.10.1 for the correction", "known_error": "This sort of defect wasn't checked systematically, but donors' levels deeper than 0.1 eV were 0.3 eV from measured ones on average, and anion vacancies' 0.5 eV. Any check of this hybrid's levels against measurement, here or in the notes, used r²SCAN's step from the supercell's highest filled level to the valence-band top. None was repeated with the hybrid's own step, which is used here. That step is calculated in our DFT code, and is taken to be the same in VASP."}, "notes": ["Charges from 0 to −2 were calculated, in a supercell of 48 atoms whose images lie 10.7 Å apart. There, at one mean-value k-point, away from Γ, VASP relaxed nine defect structures with PBEsol, and then, with r²SCAN, the best at each charge that the defect held. A relaxation stops, often at its first step in the second functional, once it is predicted to gain under 4 meV more in the first or 8 meV in the second, and that gain is counted. One that runs out of steps may have up to 50 meV left. The size correction (after Kumagai and Oba) uses a static permittivity of 14.3 to 14.4 by axis. Of two sites it is on the one that is lowest at a charge of −2, by 0.08 eV in PBEsol. Its other charges were started only there, and on another site its levels may differ.", "Only the nearest neighbours are listed, so longer bonds may be left out.", "The remaining notes are on the crystal's structure and ground state.", "With spin–orbit coupling a gap in r²SCAN is usually too narrow, so it needn't be nearer the real one than the gap without."], "caution": "Some of these results are doubtful; see the notes after them.", "values": {"host_band_gap_eV": 1.15, "stable_charges": [0, -1, -2], "further_charges_may_be_stable": true, "transition_levels": [{"charges": "0/-1", "above_valence_band_eV": null, "below_conduction_band_eV": null}, {"charges": "-1/-2", "above_valence_band_eV": null, "below_conduction_band_eV": null}]}, "structure": {"cell": {"a": 5.73, "c": 11.554}, "sites": [["Be", "2a", 0, 0, 0], ["Zn", "2c", 0, 0.5, 0.25], ["Sn", "2b", 0, 0, 0.5], ["Sn", "2d", 0, 0.5, 0.75], ["As", "8g", 0.2119, 0.2362, 0.1197]], "relaxed_in": "r²SCAN", "starting_structure": "a calculated one from the Open Quantum Materials Database"}, "ground_state": {"method": "r²SCAN", "program": "our DFT code", "energy_above_hull_meV_per_atom": 5, "magnetic_order": "none"}, "notes_on_the_results": {"notes": ["VASP then ran HSE06 on three of the defect's structures and on the perfect cell, with the atoms held. Those are the states that were stable in r²SCAN or might become so, and the hybrid hasn't tested any other charge. The valence-band top is the perfect cell's highest level, moved by HSE06's own step from its k-point to the true top, and the gap of 1.2 eV is HSE06's by our DFT code. These values leave out spin–orbit coupling, which narrows the ground state's gap by 0.11 eV. The step from the perfect cell's highest filled level to the valence-band top is 0.55 eV, by two HSE06 runs in our DFT code on r²SCAN's structures: the perfect supercell at its one k-point, and the crystal's own cell on a k-mesh. Having only one k-point shifts that level, usually downwards through the exact exchange, and counting the step from it cancels that error.", "A carrier is widely spread in the hybrid. In so small a cell its exchange with itself and the size correction then make its level too deep, so that isn't settled. In our tests such acceptors came out 0.15 to 0.35 eV deeper than measured.", "As the Fermi level rises through the gap, the defect's charge goes from 0 to −1, then −2. (0/−1) isn't settled: at a charge of 0, a further hole may well be held like the one before it, but this method can't show by how much. (−1/−2) isn't settled, and came out 0.15 eV above the valence-band top and 1.00 eV below the conduction-band bottom. It isn't known whether the defect can turn positive.", "Counting from the valence-band top, the study from r²SCAN's energies, in the same gap, has (0/−1) shallow, about 0.026 eV from the valence-band top by a hydrogen-like model; (−1/−2) shallow, about 0.1 eV from the valence-band top by a hydrogen-like model.", "At a charge of −2, it has 4 As at 2.47 Å, where Sn had 4 As at 2.63 Å. At a charge of −1, with one unpaired electron and 46% of the atoms' spin on five As, it has 4 As at 2.45 to 2.51 Å, where Sn had 4 As at 2.63 Å.", "At a charge of −1 a carrier has a wide orbital, which in so small a cell gains up to 0.11 eV too much by exchange with itself, so it may be bound that much less.", "These further numbers aren't settled. By HSE06's own states, at 0, −1 and −2, (0/−1) lies 0.14 eV inside the valence band. The energy of so spread a hole depends on the cell. At its one k-point, the perfect crystal's highest filled level lies 0.55 eV below the valence-band top, and the hole gains up to 0.11 eV by exchange with itself.", "The remaining notes are on the crystal's structure and ground state.", "At its size, the gap in r²SCAN is typically 20 to 40% too narrow, by our tests, and can be under half the real one."]}, "run_times": {"this_property": ["Our DFT code, r²SCAN single point (8 atoms, 4×4×4 k-mesh): 10 s on 4 vCPUs (Intel Xeon Platinum 8488C).", "Our DFT code, HSE06 single point with band energies (8 atoms, 75 k-points, bands at 2 k-points): 56 s on 16 vCPUs (AMD EPYC).", "Our DFT code, r²SCAN single point with band energies (8 atoms, 5×5×5 k-mesh, bands at 4 k-points): 11 s on 4 vCPUs (Intel Xeon Platinum 8488C).", "Our DFT code, r²SCAN DFPT Γ-point phonons, permittivity and Born charges with their ground state (8 atoms, 200 k-points, further k-points of its own for the field's response): 5.3 min on 4 vCPUs (Intel Xeon 6975P-C).", "pydefect, finite-size charge corrections, 10 runs: 2 to 3 s each on 4 vCPUs, summing to 22 s.", "Our DFT code, HSE06 single point of the perfect supercell for the step to the valence-band top (48 atoms, 1 k-point): 10 s on 16 vCPUs (Intel Xeon).", "Our DFT code, HSE06 single point with band edges for the step to the valence-band top (8 atoms, 125 k-points): 10 s on 16 vCPUs (Intel Xeon).", "Its runs, timed or not, include those on the perfect crystal, and the semilocal search for the defect's structures."]}}